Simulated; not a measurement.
{"formula": "LaNi4Cu", "space_group": "Cmmm", "property": "orbital make-up of the electronic states", "method": {"name": "r²SCAN, with Löwdin's projections of the states", "program": "our DFT code", "known_error": "In our tests on 61 crystals, our DFT code and VASP agreed within 0.05 eV on a centre and 1 point on a share nine times in ten, but another choice of orbitals often changes a share by 10 to 60% of itself, and typically moves a centre by 0.1 eV, or by 0.3 for an early metal's d and 0.7 for a metal's p."}, "notes": ["Our DFT code projects the states on free atoms' orbitals, made orthogonal by Löwdin's method, and our own script averages over energy, so counts and shares are approximate.", "A shell's centre is the mean energy of the middle 80% of its filled states, over all its element's atoms, and its marks are the means around their 10% and 90% points. Its count includes its share of the bonds, so a formally empty shell has one too.", "Energies are from the Fermi level, and states are counted down to −12 eV, or −17 for La 5d. A shell may have gaps between its marks, so its centre is a mean and needn't be a level. Weight in a distant band can pull a mark far out, and the centre too.", "Densities of states are of both spins, and are converged to about 5%, except beside narrow peaks and in dips. Those at the Fermi level are averaged over about 0.1 eV, so beside a steep edge they take in its tail.", "The rest of the states lies in shells that aren't named, such as most elements' outer s, or in no orbital, as between the atoms. Most metals' empty p shells aren't projected on, so their neighbours' counts and shares take in part of that weight.", "The d shell of La is wide enough to take in part of the neighbours' states, so its weight in the filled states and at the Fermi level can be too high.", "The f shell of La is empty in the free atom, so its count is mixed in from other states, and its weight in the filled states and at the Fermi level depends much on the projection."], "caution": "The crystal's structure or ground state is in some doubt; see the notes after the results.", "structure": {"cell": {"a": 4.925, "b": 8.687, "c": 3.98}, "sites": [["La", "2a", 0, 0, 0], ["Ni", "4f", 0.25, 0.25, 0.5], ["Ni", "4i", 0, 0.3229, 0], ["Cu", "2c", 0.5, 0, 0.5]], "relaxed_in": "r²SCAN", "starting_structure": "a guess, made by putting other elements into another crystal's structure, and relaxing or resizing it with learned potentials"}, "values": {"filled_shells": {"La 5d": {"electrons_per_atom": 2.5, "centre_eV": -2.87, "lower_mark_eV": -5.1, "upper_mark_eV": -0.9}, "La 4f": {"electrons_per_atom": 0.3, "centre_eV": -1.81, "lower_mark_eV": -3.6, "upper_mark_eV": -0.5}, "Ni 3d": {"electrons_per_atom": 8.9, "centre_eV": -1.67, "lower_mark_eV": -3.3, "upper_mark_eV": -0.5}, "Cu 3d": {"electrons_per_atom": 9.7, "centre_eV": -3.07, "lower_mark_eV": -3.9, "upper_mark_eV": -1.5}}, "states_at_the_fermi_level_per_eV_per_atom": 0.73, "mean_states_per_eV_per_atom_in_ranges_from_the_fermi_level": {"−1.5 to 0 eV": 2.09, "−0.3 to 0 eV": 1.07, "0 to 0.3 eV": 0.58, "0 to 1.5 eV": 0.52}, "shares_at_the_fermi_level_percent": {"Ni 3d": 74, "La 5d": 7, "Cu 3d": 4, "La 4f": 1, "the rest": 14}, "states_at_the_fermi_level_per_eV_per_atom_of_its_element": {"La 5d": 0.3, "La 4f": 0.041, "Ni 3d": 0.81, "Cu 3d": 0.18}}, "ground_state": {"method": "r²SCAN", "program": "our DFT code", "energy_above_hull_meV_per_atom": 11, "magnetic_order": "ferromagnetic", "kind_of_order_is_decided_in_this_method": false}, "notes_on_the_results": {"notes": ["Within 1.5 eV of the Fermi level the density of states, per eV and atom and averaged over about 0.1 eV, is highest (2.89) at −0.85 eV. Within 1.5 eV of the Fermi level it is lowest (0.33) at +0.75 eV.", "The remaining notes are on the crystal's structure and ground state.", "Another structure of this formula, one from the Materials Project in space group P-6m2, lies 9 meV per atom below the crystal.", "The magnetic order is undecided, since the lowest states are too close to rank with confidence. DFT often gives a metal weak moments that the real one lacks, so this one's may not be real."]}, "run_times": {"this_property": ["Our DFT code, r²SCAN single point with density of states (6 atoms, 576 k-points, 3,825-point k-mesh for the density of states, spin-polarised): 46 s on 16 vCPUs (AMD EPYC)."]}}